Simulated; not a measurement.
{"formula": "Sr3Rh4Si4", "space_group": "Immm", "property": "optical response and colour of a metal", "method": {"name": "r²SCAN", "program": "dft", "known_error": "In our tests on 21 metals, its reflectance near 633 nm missed the measured one by 4 percentage points in the median, but by 19 to 28 in copper, TiN and AuAl₂, and in an earlier test by 38 in VN."}, "notes": ["The spectrum is that of independent particles, without local fields or spin–orbit coupling. The free electrons' damping isn't calculated, but taken as 0.1 eV. The transitions between bands are smeared by 0.1 eV, and their lifetimes, which would smooth peaks and dips, are left out.", "A reflectance is a flat surface's at normal incidence, and the colour is that of its mirror reflection in daylight. They and ε are means over polarisations. The film is free-standing and has that mean ε, and the sunlight is AM1.5G. The sphere is far smaller than the wavelength, and a value for a range is a mean over photon energy.", "The lowest plasmon is taken as the first energy at which ε₁ rises through zero with an ε₂ under 2, or under 5 if that zero is sharp. The strongest peak of energy loss can lie far higher. Over 8 eV ε₁ often grazes zero, so the plasmon can be many eV wide, and another zero could have counted. Its energy hasn't been tested against measurement."], "caution": "The crystal's structure or ground state is in some doubt; see the notes after the results.", "structure": {"cell": {"a": 4.021, "b": 4.433, "c": 24.55}, "sites": [["Sr", "2a", 0, 0, 0], ["Sr", "4j", 0.5, 0, 0.1443], ["Rh", "4i", 0, 0, 0.2487], ["Rh", "4j", 0.5, 0, 0.3991], ["Si", "4i", 0, 0, 0.4512], ["Si", "4j", 0.5, 0, 0.2987]], "relaxed_in": "r²SCAN", "starting_structure": "a calculated one from the Alexandria database"}, "values": {"unscreened_plasma_energy_of_free_electrons_eV": 3.29, "least_unscreened_plasma_energy_over_polarisations_eV": 1.88, "polarisation_of_plasmon_and_onset": "along a", "lowest_plasmon_eV": 14.51, "interband_onset_eV": null, "reflectance_percent": {"450 nm": 50, "550 nm": 55, "633 nm": 56, "650 nm": 56}, "permittivity_at_633_nm": {"ε1": -2.2, "ε2": 14}, "interband_ε2": {"0.5 eV": 60, "0.75 eV": 42, "1 eV": 34, "1.25 eV": 26, "1.5 eV": 21, "2 eV": 14, "3 eV": 8.8, "5 eV": 4.1}, "plasmonic_quality_−ε1/ε2_at_633_nm": 0.15, "colour_CIELAB": {"L*": 79, "a*": -1, "b*": 5, "C*": 5}, "sunlight_absorbed_by_an_opaque_piece_percent": 43, "daylight_through_a_10_nm_film_percent": 33, "width_of_hyperbolic_range_eV": 0.0, "absorption_of_a_small_sphere_in_water_um2_per_um3": {"400 to 700 nm": 22, "700 to 1350 nm": 4.8}, "mean_interband_ε2_from_800_to_2500_nm": 35}, "ground_state": {"method": "r²SCAN", "program": "dft", "energy_above_hull_meV_per_atom": 85, "magnetic_order": "none"}, "notes_on_the_results": {"notes": ["The free electrons' plasma energy is 3.29 eV (4.4 along a, 1.9 along b and 3.1 along c). The plasmon is given for light polarised along a, where the crystal conducts best. That polarisation's ε₁ first rises through zero at 5.94 eV, but with an ε₂ of 3.3 that is too damped to count as a plasmon. With such a loss a zero counts only if its width is under a fifth of its energy, and this one's width is 3.36 eV. The lowest zero that is sharp, or has little loss, is the plasmon at 14.51 eV.", "For light polarised along a, the ε₂ of the transitions between bands is already over 1 at 0.3 eV, the lowest energy that is looked at, so no onset is given. A clear window, in which it stays under 1 just above the plasmon, is looked for only where the plasmon lies under 5 eV.", "At 633 nm, by axis, ε is −3.3 + 18i along a, 9.0 + 13i along b and −12 + 12i along c. Depending on the polarisation, it reflects 56% along a, 41% along b and 70% along c, a contrast of 29 points.", "The absorption of a small sphere of it in water has no strong, clear peak between 0.5 and 5 eV, but rises to 77 μm² per μm³ by 5 eV. The sphere's plasmon needs ε₁ near −3.5 and a small ε₂.", "From 0.3 eV, the lowest energy that is looked at, to 3.31 eV, ε₁ is negative for one polarisation and positive for another, and that is the widest of several such stretches. But to count as hyperbolic it has to be larger in size than ε₂ in both, and no such range is 0.05 eV wide. Within that stretch it comes nearest at 1.53 eV, where ε is −7.5 + 21i along a, 11 + 13i along b and −23 + 26i along c.", "The remaining notes are on the crystal's structure and ground state.", "Another structure of this formula, one from Alexandria in space group I-43m, lies 42 meV per atom below the crystal."]}, "run_times": {"this_property": ["r²SCAN single point with independent-particle optics (11 atoms, 288 k-points, 159 bands, k·p interpolation between the k-points): 4.4 min on 4 vCPUs (Intel Xeon)."]}}